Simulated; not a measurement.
{"material": "amorphous Sm₀.₉Nb₀.₁O₁.₁₆N₀.₂₉ on GaN", "family": "amorphous insulators on GaN and silicon carbide", "design": {"channel": "GaN", "host": "Sm", "guest": "Nb", "share": 0.1, "nitrogen": 0.2}, "what": "one periodic stack of partly crystallised Sm₀.₉Nb₀.₁O₁.₁₆N₀.₂₉ and GaN(0001), with two interfaces", "formula": "Ga120Nb4Sm38H18N134O55", "method": "Quenched from the melt with the learned potential PET-MAD, and partly relaxed in r²SCAN (our DFT code) with the channel's inner planes held. The barriers use this stack's line-up, HSE06 edges for the channel, and dielectric-dependent PBE0 edges for the vibrating glass. The channel is two mirrored halves, whose backs are capped with hydrogen and face each other across a gap.", "check_against_measurements": {"summary": "Barriers for holes were compared with 18 photoemission values from three groups, mostly of simple oxides on GaN. A change of insulator within one group's values was 0.63 eV off, against 1.03 eV for predicting no change, but among the metal oxides alone it was hardly better than predicting no change. Barriers for electrons failed the same check (1.6 eV off, no better than no change), and oxynitrides, the interface's own dipole and the other properties are unchecked.", "properties": {"barrier for holes": {"bar": "missed, with an error in a change of 0.63 eV, where 0.5 was allowed and predicting no change gives 1.03", "least_change_taken_as_resolved": "0.65 eV"}}, "failed": {"barrier for electrons": "an error in a change of 1.63 eV, against a bar of 0.50 and 1.60 for predicting no change"}}, "known_limit": "Against 12 measured cases on GaN and SiC, ten of this method's conduction edges were within about 0.8 eV, as often high as low. MgO's was about 3 eV too low, and that of an oxide of Al and Ti 1.5 eV too high. So a change in the barrier for electrons between insulators was no better than predicting none. Where our DFT code holds a lanthanide's 4f shell in the core, it uses pslibrary's PAW files with an added f projector. That projector was set by agreement with VASP, so a repeat in VASP isn't wholly independent.", "caveats": ["The learned potential treated Sm as Y. DFT has Sm with its 4f shell in the core, so the edges leave out any 4f levels.", "By our own rule, a cell is partly crystallised if its cations' strongest Bragg peak is over half a perfect crystal's. Glassy ones have 0.15 to 0.4 of it, and some lie between.", "The hybrid's gaps of these glasses can miss those of real films by about 2 eV either way. Silica's is 9.9 eV against a measured 8.9 (Afanas'ev and Stesmans, 2000), and MgO's barriers on GaN are 2.3 eV for holes and 0.1 for electrons, against a measured 1.2 and 2.8 (Supardan and colleagues, 2019)."], "quench_ps": 13.8, "partly_crystallised": true, "strongest_bragg_peak_of_the_cations": 0.649, "barriers_ev": {"electrons": 1.377, "holes": -0.677}, "r2scan_gap_at_one_k_point_ev": 1.381, "largest_force_left_ev_angstrom": 0.582, "structure_from_learned_potential": {"lattice_angstrom": [[9.567, 5.524, 0.0], [-9.567, 5.524, 0.0], [0.0, 0.0, 46.177]], "sites_fractional": [["Ga", 0.0014, 0.4981, 0.6078], ["Ga", 0.1549, 0.8281, 0.6094], ["Ga", 0.9927, 0.0004, 0.5993], ["Ga", 0.1685, 0.3367, 0.6085], ["Ga", 0.3317, 0.6764, 0.609], ["Ga", 0.3181, 0.1519, 0.6096], ["Ga", 0.4967, 0.5069, 0.6092], ["Ga", 0.6702, 0.8316, 0.6063], ["Ga", 0.5006, 0.0017, 0.6089], ["Ga", 0.6654, 0.3326, 0.6015], ["Ga", 0.822, 0.6584, 0.6079], ["Ga", 0.8289, 0.1775, 0.6097], ["N", 0.1627, 0.669, 0.5937], ["N", 0.3272, 0.993, 0.595], ["N", 0.1641, 0.1669, 0.5932], ["N", 0.332, 0.5061, 0.5947], ["N", 0.5043, 0.8373, 0.5941], ["N", 0.4917, 0.3299, 0.5976], ["N", 0.6616, 0.6611, 0.5922], ["N", 0.83, 0.0084, 0.5931], ["N", 0.6604, 0.1654, 0.5919], ["N", 0.8335, 0.4983, 0.5929], ["N", 0.9893, 0.8292, 0.594], ["N", 0.0015, 0.3328, 0.5935], ["Ga", 0.1667, 0.667, 0.5517], ["Ga", 0.3329, 0.9985, 0.5522], ["Ga", 0.1682, 0.1689, 0.5505], ["Ga", 0.3332, 0.5017, 0.552], ["Ga", 0.5, 0.8337, 0.5518], ["Ga", 0.4976, 0.3332, 0.5517], ["Ga", 0.666, 0.6657, 0.5507], ["Ga", 0.8308, 0.0014, 0.5504], ["Ga", 0.666, 0.1649, 0.5503], ["Ga", 0.8352, 0.5008, 0.5505], ["Ga", 0.9993, 0.8309, 0.5507], ["Ga", 0.0001, 0.333, 0.5517], ["N", 0.0, 0.5, 0.5375], ["N", 0.1667, 0.8333, 0.5375], ["N", 0.0, 0.0, 0.5375], ["N", 0.1667, 0.3333, 0.5375], ["N", 0.3333, 0.6667, 0.5375], ["N", 0.3333, 0.1667, 0.5375], ["N", 0.5, 0.5, 0.5375], ["N", 0.6667, 0.8333, 0.5375], ["N", 0.5, 0.0, 0.5375], ["N", 0.6667, 0.3333, 0.5375], ["N", 0.8333, 0.6667, 0.5375], ["N", 0.8333, 0.1667, 0.5375], ["Ga", 0.0, 0.5, 0.4951], ["Ga", 0.1667, 0.8333, 0.4951], ["Ga", 0.0, 0.0, 0.4951], ["Ga", 0.1667, 0.3333, 0.4951], ["Ga", 0.3333, 0.6667, 0.4951], ["Ga", 0.3333, 0.1667, 0.4951], ["Ga", 0.5, 0.5, 0.4951], ["Ga", 0.6667, 0.8333, 0.4951], ["Ga", 0.5, 0.0, 0.4951], ["Ga", 0.6667, 0.3333, 0.4951], ["Ga", 0.8333, 0.6667, 0.4951], ["Ga", 0.8333, 0.1667, 0.4951], ["N", 0.1667, 0.6667, 0.4813], ["N", 0.3333, 1.0, 0.4813], ["N", 0.1667, 0.1667, 0.4813], ["N", 0.3333, 0.5, 0.4813], ["N", 0.5, 0.8333, 0.4813], ["N", 0.5, 0.3333, 0.4813], ["N", 0.6667, 0.6667, 0.4813], ["N", 0.8333, 1.0, 0.4813], ["N", 0.6667, 0.1667, 0.4813], ["N", 0.8333, 0.5, 0.4813], ["N", 0.0, 0.8333, 0.4813], ["N", 1.0, 0.3333, 0.4813], ["Ga", 0.1667, 0.6667, 0.4389], ["Ga", 0.3333, 1.0, 0.4389], ["Ga", 0.1667, 0.1667, 0.4389], ["Ga", 0.3333, 0.5, 0.4389], ["Ga", 0.5, 0.8333, 0.4389], ["Ga", 0.5, 0.3333, 0.4389], ["Ga", 0.6667, 0.6667, 0.4389], ["Ga", 0.8333, 1.0, 0.4389], ["Ga", 0.6667, 0.1667, 0.4389], ["Ga", 0.8333, 0.5, 0.4389], ["Ga", 0.0, 0.8333, 0.4389], ["Ga", 1.0, 0.3333, 0.4389], ["N", 0.0, 0.5, 0.425], ["N", 0.1667, 0.8333, 0.425], ["N", 0.0, 0.0, 0.425], ["N", 0.1667, 0.3333, 0.425], ["N", 0.3333, 0.6667, 0.425], ["N", 0.3333, 0.1667, 0.425], ["N", 0.5, 0.5, 0.425], ["N", 0.6667, 0.8333, 0.425], ["N", 0.5, 0.0, 0.425], ["N", 0.6667, 0.3333, 0.425], ["N", 0.8333, 0.6667, 0.425], ["N", 0.8333, 0.1667, 0.425], ["Ga", 0.0, 0.5, 0.3826], ["Ga", 0.1667, 0.8333, 0.3826], ["Ga", 0.0, 0.0, 0.3826], ["Ga", 0.1667, 0.3333, 0.3826], ["Ga", 0.3333, 0.6667, 0.3826], ["Ga", 0.3333, 0.1667, 0.3826], ["Ga", 0.5, 0.5, 0.3826], ["Ga", 0.6667, 0.8333, 0.3826], ["Ga", 0.5, 0.0, 0.3826], ["Ga", 0.6667, 0.3333, 0.3826], ["Ga", 0.8333, 0.6667, 0.3826], ["Ga", 0.8333, 0.1667, 0.3826], ["N", 0.1667, 0.6667, 0.3688], ["N", 0.3333, 1.0, 0.3688], ["N", 0.1667, 0.1667, 0.3688], ["N", 0.3333, 0.5, 0.3688], ["N", 0.5, 0.8333, 0.3688], ["N", 0.5, 0.3333, 0.3688], ["N", 0.6667, 0.6667, 0.3688], ["N", 0.8333, 1.0, 0.3688], ["N", 0.6667, 0.1667, 0.3688], ["N", 0.8333, 0.5, 0.3688], ["N", 0.0, 0.8333, 0.3688], ["N", 1.0, 0.3333, 0.3688], ["H", 0.3333, 1.0, 0.3467], ["H", 0.1667, 0.1667, 0.3467], ["H", 0.3333, 0.5, 0.3467], ["H", 0.5, 0.8333, 0.3467], ["H", 0.6667, 0.6667, 0.3467], ["H", 0.6667, 0.1667, 0.3467], ["H", 0.8333, 0.5, 0.3467], ["H", 0.0, 0.8333, 0.3467], ["H", 1.0, 0.3333, 0.3467], ["Ga", 0.9752, 0.4846, 0.9978], ["Ga", 0.1728, 0.8245, 0.9995], ["Ga", 0.0051, 0.0039, 0.0066], ["Ga", 0.1704, 0.3506, 0.9949], ["Ga", 0.3329, 0.6653, 0.0077], ["Ga", 0.3408, 0.1706, 0.9978], ["Ga", 0.5088, 0.5032, 0.9994], ["Ga", 0.663, 0.831, 0.0004], ["Ga", 0.5074, 0.0135, 0.9991], ["Ga", 0.6937, 0.3464, 0.9992], ["Ga", 0.8359, 0.6756, 0.0017], ["Ga", 0.8361, 0.1629, 0.999], ["N", 0.1576, 0.6526, 0.0139], ["N", 0.3333, 0.0002, 0.0125], ["N", 0.1728, 0.1774, 0.0109], ["N", 0.3403, 0.5009, 0.0143], ["N", 0.4977, 0.8396, 0.014], ["N", 0.5107, 0.3341, 0.0119], ["N", 0.6669, 0.6695, 0.0151], ["N", 0.8334, 0.9953, 0.0146], ["N", 0.6752, 0.1707, 0.0144], ["N", 0.8375, 0.5151, 0.0173], ["N", 0.0122, 0.8393, 0.014], ["N", 0.0005, 0.3325, 0.0129], ["Ga", 0.1629, 0.664, 0.0568], ["Ga", 0.3335, 0.0003, 0.0555], ["Ga", 0.1698, 0.1706, 0.0557], ["Ga", 0.3341, 0.4979, 0.0568], ["Ga", 0.5013, 0.8361, 0.0569], ["Ga", 0.5027, 0.3336, 0.0551], ["Ga", 0.6665, 0.6664, 0.0567], ["Ga", 0.832, 0.9999, 0.057], ["Ga", 0.6681, 0.1678, 0.0562], ["Ga", 0.8337, 0.501, 0.0577], ["Ga", 0.0012, 0.8323, 0.0569], ["Ga", 0.0004, 0.3336, 0.0552], ["N", 0.0, 0.5, 0.0701], ["N", 0.1667, 0.8333, 0.0701], ["N", 0.0, 0.0, 0.0701], ["N", 0.1667, 0.3333, 0.0701], ["N", 0.3333, 0.6667, 0.0701], ["N", 0.3333, 0.1667, 0.0701], ["N", 0.5, 0.5, 0.0701], ["N", 0.6667, 0.8333, 0.0701], ["N", 0.5, 0.0, 0.0701], ["N", 0.6667, 0.3333, 0.0701], ["N", 0.8333, 0.6667, 0.0701], ["N", 0.8333, 0.1667, 0.0701], ["Ga", 0.0, 0.5, 0.1125], ["Ga", 0.1667, 0.8333, 0.1125], ["Ga", 0.0, 0.0, 0.1125], ["Ga", 0.1667, 0.3333, 0.1125], ["Ga", 0.3333, 0.6667, 0.1125], ["Ga", 0.3333, 0.1667, 0.1125], ["Ga", 0.5, 0.5, 0.1125], ["Ga", 0.6667, 0.8333, 0.1125], ["Ga", 0.5, 0.0, 0.1125], ["Ga", 0.6667, 0.3333, 0.1125], ["Ga", 0.8333, 0.6667, 0.1125], ["Ga", 0.8333, 0.1667, 0.1125], ["N", 0.1667, 0.6667, 0.1264], ["N", 0.3333, 1.0, 0.1264], ["N", 0.1667, 0.1667, 0.1264], ["N", 0.3333, 0.5, 0.1264], ["N", 0.5, 0.8333, 0.1264], ["N", 0.5, 0.3333, 0.1264], ["N", 0.6667, 0.6667, 0.1264], ["N", 0.8333, 1.0, 0.1264], ["N", 0.6667, 0.1667, 0.1264], ["N", 0.8333, 0.5, 0.1264], ["N", 0.0, 0.8333, 0.1264], ["N", 1.0, 0.3333, 0.1264], ["Ga", 0.1667, 0.6667, 0.1687], ["Ga", 0.3333, 1.0, 0.1687], ["Ga", 0.1667, 0.1667, 0.1687], ["Ga", 0.3333, 0.5, 0.1687], ["Ga", 0.5, 0.8333, 0.1687], ["Ga", 0.5, 0.3333, 0.1687], ["Ga", 0.6667, 0.6667, 0.1687], ["Ga", 0.8333, 1.0, 0.1687], ["Ga", 0.6667, 0.1667, 0.1687], ["Ga", 0.8333, 0.5, 0.1687], ["Ga", 0.0, 0.8333, 0.1687], ["Ga", 1.0, 0.3333, 0.1687], ["N", 0.0, 0.5, 0.1826], ["N", 0.1667, 0.8333, 0.1826], ["N", 0.0, 0.0, 0.1826], ["N", 0.1667, 0.3333, 0.1826], ["N", 0.3333, 0.6667, 0.1826], ["N", 0.3333, 0.1667, 0.1826], ["N", 0.5, 0.5, 0.1826], ["N", 0.6667, 0.8333, 0.1826], ["N", 0.5, 0.0, 0.1826], ["N", 0.6667, 0.3333, 0.1826], ["N", 0.8333, 0.6667, 0.1826], ["N", 0.8333, 0.1667, 0.1826], ["Ga", 0.0, 0.5, 0.225], ["Ga", 0.1667, 0.8333, 0.225], ["Ga", 0.0, 0.0, 0.225], ["Ga", 0.1667, 0.3333, 0.225], ["Ga", 0.3333, 0.6667, 0.225], ["Ga", 0.3333, 0.1667, 0.225], ["Ga", 0.5, 0.5, 0.225], ["Ga", 0.6667, 0.8333, 0.225], ["Ga", 0.5, 0.0, 0.225], ["Ga", 0.6667, 0.3333, 0.225], ["Ga", 0.8333, 0.6667, 0.225], ["Ga", 0.8333, 0.1667, 0.225], ["N", 0.1667, 0.6667, 0.2388], ["N", 0.3333, 1.0, 0.2388], ["N", 0.1667, 0.1667, 0.2388], ["N", 0.3333, 0.5, 0.2388], ["N", 0.5, 0.8333, 0.2388], ["N", 0.5, 0.3333, 0.2388], ["N", 0.6667, 0.6667, 0.2388], ["N", 0.8333, 1.0, 0.2388], ["N", 0.6667, 0.1667, 0.2388], ["N", 0.8333, 0.5, 0.2388], ["N", 0.0, 0.8333, 0.2388], ["N", 1.0, 0.3333, 0.2388], ["H", 0.3333, 1.0, 0.2609], ["H", 0.1667, 0.1667, 0.2609], ["H", 0.3333, 0.5, 0.2609], ["H", 0.5, 0.8333, 0.2609], ["H", 0.6667, 0.6667, 0.2609], ["H", 0.6667, 0.1667, 0.2609], ["H", 0.8333, 0.5, 0.2609], ["H", 0.0, 0.8333, 0.2609], ["H", 1.0, 0.3333, 0.2609], ["Sm", 0.0375, 0.8563, 0.7522], ["Sm", 0.4209, 0.2229, 0.8695], ["O", 0.4654, 0.0958, 0.9], ["O", 0.1145, 0.8256, 0.6487], ["Sm", 0.1312, 0.1047, 0.8097], ["Sm", 0.3249, 0.1973, 0.739], ["O", 0.0564, 0.0292, 0.7269], ["O", 0.8496, 0.7187, 0.9633], ["Sm", 0.3744, 0.3135, 0.6718], ["Sm", 0.5045, 0.9894, 0.7376], ["O", 0.8121, 0.6252, 0.9058], ["N", 0.6906, 0.0943, 0.7097], ["Sm", 0.693, 0.9837, 0.6687], ["O", 0.5009, 0.5253, 0.6502], ["Sm", 0.3372, 0.6622, 0.7931], ["O", 0.7985, 0.2517, 0.8124], ["O", 0.0741, 0.0574, 0.8566], ["Nb", 0.137, 0.2789, 0.8721], ["Sm", 0.3428, 0.3449, 0.9342], ["O", 0.862, 0.757, 0.6924], ["O", 0.2969, 0.8112, 0.7681], ["O", 0.3426, 0.7284, 0.6469], ["O", 0.6774, 0.023, 0.8553], ["Sm", 0.0395, 0.9693, 0.6825], ["O", 0.1145, 0.506, 0.7754], ["O", 0.5151, 0.6192, 0.7937], ["Sm", 0.2665, 0.6224, 0.9302], ["O", 0.796, 0.7476, 0.7557], ["N", 0.43, 0.1488, 0.7018], ["O", 0.537, 0.3914, 0.9054], ["N", 0.891, 0.0227, 0.8013], ["Sm", 0.6585, 0.2379, 0.6829], ["O", 0.7702, 0.5413, 0.8109], ["Sm", 0.9537, 0.317, 0.934], ["O", 0.958, 0.2427, 0.748], ["O", 0.2304, 0.0402, 0.7723], ["Sm", 0.8467, 0.0397, 0.7336], ["O", 0.1834, 0.6101, 0.8279], ["O", 0.1352, 0.5093, 0.701], ["N", 0.2239, 0.4777, 0.8855], ["Sm", 0.984, 0.6815, 0.9338], ["O", 0.5919, 0.5417, 0.7067], ["Nb", 0.6888, 0.6768, 0.6714], ["O", 0.1242, 0.2988, 0.8312], ["Sm", 0.666, 0.0081, 0.8046], ["O", 0.7243, 0.8653, 0.9061], ["Sm", 0.7511, 0.5409, 0.8635], ["Sm", 0.7442, 0.524, 0.7366], ["Sm", 0.3196, 0.9529, 0.8027], ["O", 0.3143, 0.0036, 0.849], ["O", 0.3495, 0.1741, 0.9571], ["O", 0.2533, 0.2309, 0.8947], ["Sm", 0.3155, 0.9717, 0.9333], ["O", 0.5198, 0.5052, 0.9596], ["O", 0.2621, 0.3134, 0.7076], ["Nb", 0.1269, 0.5698, 0.8671], ["O", 0.6296, 0.9045, 0.7592], ["N", 0.0501, 0.8257, 0.8085], ["Sm", 0.1701, 0.6716, 0.7342], ["O", 0.5275, 0.0604, 0.96], ["O", 0.535, 0.0939, 0.7833], ["O", 0.0576, 0.5429, 0.9173], ["N", 0.7259, 0.8191, 0.6443], ["O", 0.5172, 0.0285, 0.6487], ["Sm", 0.3225, 0.9402, 0.6735], ["Sm", 0.5785, 0.6933, 0.7424], ["O", 0.0171, 0.4993, 0.6469], ["Sm", 0.3638, 0.6391, 0.6847], ["O", 0.599, 0.7735, 0.6957], ["O", 0.1937, 0.7789, 0.9609], ["O", 0.8304, 0.7712, 0.853], ["Sm", 0.8416, 0.9692, 0.8684], ["O", 0.368, 0.8205, 0.7056], ["Sm", 0.7967, 0.2553, 0.8643], ["O", 0.9188, 0.0728, 0.6841], ["Nb", 0.4248, 0.41, 0.7914], ["O", 0.1179, 0.8149, 0.7084], ["Sm", 0.8191, 0.7757, 0.8055], ["N", 0.9585, 0.2039, 0.8874], ["O", 0.2698, 0.1148, 0.6487], ["Sm", 0.6182, 0.2819, 0.9336], ["N", 0.9358, 0.5047, 0.8581], ["Sm", 0.9675, 0.6257, 0.6744], ["O", 0.8084, 0.4458, 0.7005], ["O", 0.9628, 0.6239, 0.7552], ["Sm", 0.6842, 0.6827, 0.9331], ["Sm", 0.4439, 0.9174, 0.8695], ["O", 0.4281, 0.8373, 0.9162], ["O", 0.7461, 0.223, 0.9114], ["Sm", 0.0082, 0.3142, 0.6715], ["Sm", 0.9915, 0.2822, 0.7943], ["O", 0.6262, 0.8128, 0.962], ["O", 0.355, 0.6102, 0.7414], ["N", 0.1912, 0.4129, 0.9557], ["N", 0.2406, 0.3073, 0.7758], ["Sm", 0.087, 0.8687, 0.8639], ["O", 0.2151, 0.7569, 0.8776], ["N", 0.8284, 0.4019, 0.9649], ["O", 0.6377, 0.3102, 0.8535], ["N", 0.4122, 0.2891, 0.8217], ["Sm", 0.6262, 0.3057, 0.8048], ["Sm", 0.6541, 0.9816, 0.9334], ["O", 0.8444, 0.1278, 0.9605], ["O", 0.1105, 0.8838, 0.9117], ["O", 0.7853, 0.5942, 0.646], ["O", 0.4472, 0.8559, 0.8212], ["Sm", 0.1743, 0.3938, 0.7386], ["Sm", 0.9939, 0.5996, 0.8034], ["N", 0.8047, 0.2053, 0.6484], ["O", 0.1894, 0.3343, 0.6481], ["N", 0.5386, 0.3793, 0.7643]]}, "structure_after_r2scan": {"lattice_angstrom": [[9.567, 5.524, 0.0], [-9.567, 5.524, 0.0], [0.0, 0.0, 46.177]], "sites_fractional": [["Ga", 0.0045, 0.4978, 0.6064], ["Ga", 0.1547, 0.8268, 0.6077], ["Ga", 0.9932, 0.9984, 0.6], ["Ga", 0.1713, 0.3372, 0.6079], ["Ga", 0.3344, 0.6773, 0.6082], ["Ga", 0.3188, 0.1509, 0.6092], ["Ga", 0.4979, 0.508, 0.6079], ["Ga", 0.6744, 0.8292, 0.6058], ["Ga", 0.5016, 0.0023, 0.6071], ["Ga", 0.6708, 0.3308, 0.6041], ["Ga", 0.8229, 0.6558, 0.6078], ["Ga", 0.8289, 0.1757, 0.6078], ["N", 0.1659, 0.6695, 0.5927], ["N", 0.3271, 0.9925, 0.5941], ["N", 0.1645, 0.1656, 0.593], ["N", 0.333, 0.5067, 0.5937], ["N", 0.5083, 0.8376, 0.5937], ["N", 0.4946, 0.3295, 0.5979], ["N", 0.664, 0.6592, 0.5914], ["N", 0.8316, 0.0072, 0.5924], ["N", 0.6608, 0.1651, 0.5906], ["N", 0.8355, 0.4969, 0.5926], ["N", 0.9884, 0.8275, 0.5931], ["N", 0.0038, 0.3317, 0.5928], ["Ga", 0.1672, 0.667, 0.5513], ["Ga", 0.3329, 0.9987, 0.5519], ["Ga", 0.1679, 0.1686, 0.5507], ["Ga", 0.333, 0.5016, 0.5518], ["Ga", 0.5008, 0.8338, 0.5517], ["Ga", 0.4988, 0.3329, 0.5524], ["Ga", 0.6665, 0.6656, 0.5505], ["Ga", 0.8314, 0.0015, 0.5504], ["Ga", 0.666, 0.1658, 0.5499], ["Ga", 0.8345, 0.5001, 0.5508], ["Ga", 0.9987, 0.8308, 0.5507], ["Ga", 0.0006, 0.3328, 0.5514], ["N", 0.0, 0.5, 0.5375], ["N", 0.1667, 0.8333, 0.5375], ["N", 0.0, 0.0, 0.5375], ["N", 0.1667, 0.3333, 0.5375], ["N", 0.3333, 0.6667, 0.5375], ["N", 0.3333, 0.1667, 0.5375], ["N", 0.5, 0.5, 0.5375], ["N", 0.6667, 0.8333, 0.5375], ["N", 0.5, 0.0, 0.5375], ["N", 0.6667, 0.3333, 0.5375], ["N", 0.8333, 0.6667, 0.5375], ["N", 0.8333, 0.1667, 0.5375], ["Ga", 0.0, 0.5, 0.4951], ["Ga", 0.1667, 0.8333, 0.4951], ["Ga", 0.0, 0.0, 0.4951], ["Ga", 0.1667, 0.3333, 0.4951], ["Ga", 0.3333, 0.6667, 0.4951], ["Ga", 0.3333, 0.1667, 0.4951], ["Ga", 0.5, 0.5, 0.4951], ["Ga", 0.6667, 0.8333, 0.4951], ["Ga", 0.5, 0.0, 0.4951], ["Ga", 0.6667, 0.3333, 0.4951], ["Ga", 0.8333, 0.6667, 0.4951], ["Ga", 0.8333, 0.1667, 0.4951], ["N", 0.1667, 0.6667, 0.4813], ["N", 0.3333, 1.0, 0.4813], ["N", 0.1667, 0.1667, 0.4813], ["N", 0.3333, 0.5, 0.4813], ["N", 0.5, 0.8333, 0.4813], ["N", 0.5, 0.3333, 0.4813], ["N", 0.6667, 0.6667, 0.4813], ["N", 0.8333, 1.0, 0.4813], ["N", 0.6667, 0.1667, 0.4813], ["N", 0.8333, 0.5, 0.4813], ["N", 0.0, 0.8333, 0.4813], ["N", 1.0, 0.3333, 0.4813], ["Ga", 0.1667, 0.6667, 0.4389], ["Ga", 0.3333, 1.0, 0.4389], ["Ga", 0.1667, 0.1667, 0.4389], ["Ga", 0.3333, 0.5, 0.4389], ["Ga", 0.5, 0.8333, 0.4389], ["Ga", 0.5, 0.3333, 0.4389], ["Ga", 0.6667, 0.6667, 0.4389], ["Ga", 0.8333, 1.0, 0.4389], ["Ga", 0.6667, 0.1667, 0.4389], ["Ga", 0.8333, 0.5, 0.4389], ["Ga", 0.0, 0.8333, 0.4389], ["Ga", 1.0, 0.3333, 0.4389], ["N", 0.0, 0.5, 0.425], ["N", 0.1667, 0.8333, 0.425], ["N", 0.0, 0.0, 0.425], ["N", 0.1667, 0.3333, 0.425], ["N", 0.3333, 0.6667, 0.425], ["N", 0.3333, 0.1667, 0.425], ["N", 0.5, 0.5, 0.425], ["N", 0.6667, 0.8333, 0.425], ["N", 0.5, 0.0, 0.425], ["N", 0.6667, 0.3333, 0.425], ["N", 0.8333, 0.6667, 0.425], ["N", 0.8333, 0.1667, 0.425], ["Ga", 0.0, 0.5, 0.3826], ["Ga", 0.1667, 0.8333, 0.3826], ["Ga", 0.0, 0.0, 0.3826], ["Ga", 0.1667, 0.3333, 0.3826], ["Ga", 0.3333, 0.6667, 0.3826], ["Ga", 0.3333, 0.1667, 0.3826], ["Ga", 0.5, 0.5, 0.3826], ["Ga", 0.6667, 0.8333, 0.3826], ["Ga", 0.5, 0.0, 0.3826], ["Ga", 0.6667, 0.3333, 0.3826], ["Ga", 0.8333, 0.6667, 0.3826], ["Ga", 0.8333, 0.1667, 0.3826], ["N", 0.1667, 0.6667, 0.3688], ["N", 0.3333, 1.0, 0.3688], ["N", 0.1667, 0.1667, 0.3688], ["N", 0.3333, 0.5, 0.3688], ["N", 0.5, 0.8333, 0.3688], ["N", 0.5, 0.3333, 0.3688], ["N", 0.6667, 0.6667, 0.3688], ["N", 0.8333, 1.0, 0.3688], ["N", 0.6667, 0.1667, 0.3688], ["N", 0.8333, 0.5, 0.3688], ["N", 0.0, 0.8333, 0.3688], ["N", 1.0, 0.3333, 0.3688], ["H", 0.3333, 1.0, 0.3467], ["H", 0.1667, 0.1667, 0.3467], ["H", 0.3333, 0.5, 0.3467], ["H", 0.5, 0.8333, 0.3467], ["H", 0.6667, 0.6667, 0.3467], ["H", 0.6667, 0.1667, 0.3467], ["H", 0.8333, 0.5, 0.3467], ["H", 0.0, 0.8333, 0.3467], ["H", 1.0, 0.3333, 0.3467], ["Ga", 0.9804, 0.4904, 0.9996], ["Ga", 0.1789, 0.8276, 0.001], ["Ga", 0.002, 0.0018, 0.0056], ["Ga", 0.1735, 0.3543, 0.9989], ["Ga", 0.3205, 0.6438, 0.0008], ["Ga", 0.3421, 0.1753, 0.9991], ["Ga", 0.5116, 0.501, 0.0009], ["Ga", 0.6576, 0.8296, 0.9998], ["Ga", 0.5071, 0.0125, 0.9987], ["Ga", 0.6965, 0.346, 0.0003], ["Ga", 0.8351, 0.6792, 0.0023], ["Ga", 0.8375, 0.1631, 0.0004], ["N", 0.1587, 0.653, 0.0144], ["N", 0.3358, 0.0044, 0.0132], ["N", 0.1694, 0.1764, 0.0116], ["N", 0.3461, 0.4977, 0.0167], ["N", 0.4878, 0.8309, 0.0124], ["N", 0.5144, 0.334, 0.0132], ["N", 0.6669, 0.6718, 0.0154], ["N", 0.8306, 0.9926, 0.0147], ["N", 0.6761, 0.1699, 0.015], ["N", 0.8372, 0.5179, 0.0179], ["N", 0.0146, 0.8405, 0.0142], ["N", 0.9999, 0.3335, 0.0144], ["Ga", 0.1651, 0.6639, 0.0563], ["Ga", 0.3342, 0.0009, 0.0556], ["Ga", 0.1688, 0.17, 0.0557], ["Ga", 0.3354, 0.5003, 0.0575], ["Ga", 0.4976, 0.8331, 0.0552], ["Ga", 0.5031, 0.334, 0.0555], ["Ga", 0.6661, 0.667, 0.0568], ["Ga", 0.8313, 0.999, 0.0569], ["Ga", 0.6677, 0.1673, 0.0563], ["Ga", 0.8336, 0.5016, 0.058], ["Ga", 0.0017, 0.8327, 0.0568], ["Ga", 0.9999, 0.3336, 0.056], ["N", 0.0, 0.5, 0.0701], ["N", 0.1667, 0.8333, 0.0701], ["N", 0.0, 0.0, 0.0701], ["N", 0.1667, 0.3333, 0.0701], ["N", 0.3333, 0.6667, 0.0701], ["N", 0.3333, 0.1667, 0.0701], ["N", 0.5, 0.5, 0.0701], ["N", 0.6667, 0.8333, 0.0701], ["N", 0.5, 0.0, 0.0701], ["N", 0.6667, 0.3333, 0.0701], ["N", 0.8333, 0.6667, 0.0701], ["N", 0.8333, 0.1667, 0.0701], ["Ga", 0.0, 0.5, 0.1125], ["Ga", 0.1667, 0.8333, 0.1125], ["Ga", 0.0, 0.0, 0.1125], ["Ga", 0.1667, 0.3333, 0.1125], ["Ga", 0.3333, 0.6667, 0.1125], ["Ga", 0.3333, 0.1667, 0.1125], ["Ga", 0.5, 0.5, 0.1125], ["Ga", 0.6667, 0.8333, 0.1125], ["Ga", 0.5, 0.0, 0.1125], ["Ga", 0.6667, 0.3333, 0.1125], ["Ga", 0.8333, 0.6667, 0.1125], ["Ga", 0.8333, 0.1667, 0.1125], ["N", 0.1667, 0.6667, 0.1264], ["N", 0.3333, 1.0, 0.1264], ["N", 0.1667, 0.1667, 0.1264], ["N", 0.3333, 0.5, 0.1264], ["N", 0.5, 0.8333, 0.1264], ["N", 0.5, 0.3333, 0.1264], ["N", 0.6667, 0.6667, 0.1264], ["N", 0.8333, 1.0, 0.1264], ["N", 0.6667, 0.1667, 0.1264], ["N", 0.8333, 0.5, 0.1264], ["N", 0.0, 0.8333, 0.1264], ["N", 1.0, 0.3333, 0.1264], ["Ga", 0.1667, 0.6667, 0.1687], ["Ga", 0.3333, 1.0, 0.1687], ["Ga", 0.1667, 0.1667, 0.1687], ["Ga", 0.3333, 0.5, 0.1687], ["Ga", 0.5, 0.8333, 0.1687], ["Ga", 0.5, 0.3333, 0.1687], ["Ga", 0.6667, 0.6667, 0.1687], ["Ga", 0.8333, 1.0, 0.1687], ["Ga", 0.6667, 0.1667, 0.1687], ["Ga", 0.8333, 0.5, 0.1687], ["Ga", 0.0, 0.8333, 0.1687], ["Ga", 1.0, 0.3333, 0.1687], ["N", 0.0, 0.5, 0.1826], ["N", 0.1667, 0.8333, 0.1826], ["N", 0.0, 0.0, 0.1826], ["N", 0.1667, 0.3333, 0.1826], ["N", 0.3333, 0.6667, 0.1826], ["N", 0.3333, 0.1667, 0.1826], ["N", 0.5, 0.5, 0.1826], ["N", 0.6667, 0.8333, 0.1826], ["N", 0.5, 0.0, 0.1826], ["N", 0.6667, 0.3333, 0.1826], ["N", 0.8333, 0.6667, 0.1826], ["N", 0.8333, 0.1667, 0.1826], ["Ga", 0.0, 0.5, 0.225], ["Ga", 0.1667, 0.8333, 0.225], ["Ga", 0.0, 0.0, 0.225], ["Ga", 0.1667, 0.3333, 0.225], ["Ga", 0.3333, 0.6667, 0.225], ["Ga", 0.3333, 0.1667, 0.225], ["Ga", 0.5, 0.5, 0.225], ["Ga", 0.6667, 0.8333, 0.225], ["Ga", 0.5, 0.0, 0.225], ["Ga", 0.6667, 0.3333, 0.225], ["Ga", 0.8333, 0.6667, 0.225], ["Ga", 0.8333, 0.1667, 0.225], ["N", 0.1667, 0.6667, 0.2388], ["N", 0.3333, 1.0, 0.2388], ["N", 0.1667, 0.1667, 0.2388], ["N", 0.3333, 0.5, 0.2388], ["N", 0.5, 0.8333, 0.2388], ["N", 0.5, 0.3333, 0.2388], ["N", 0.6667, 0.6667, 0.2388], ["N", 0.8333, 1.0, 0.2388], ["N", 0.6667, 0.1667, 0.2388], ["N", 0.8333, 0.5, 0.2388], ["N", 0.0, 0.8333, 0.2388], ["N", 1.0, 0.3333, 0.2388], ["H", 0.3333, 1.0, 0.2609], ["H", 0.1667, 0.1667, 0.2609], ["H", 0.3333, 0.5, 0.2609], ["H", 0.5, 0.8333, 0.2609], ["H", 0.6667, 0.6667, 0.2609], ["H", 0.6667, 0.1667, 0.2609], ["H", 0.8333, 0.5, 0.2609], ["H", 0.0, 0.8333, 0.2609], ["H", 1.0, 0.3333, 0.2609], ["Sm", 0.0428, 0.866, 0.7519], ["Sm", 0.4024, 0.2261, 0.8702], ["O", 0.4786, 0.1274, 0.9018], ["O", 0.1104, 0.8219, 0.6462], ["Sm", 0.105, 0.0893, 0.8128], ["Sm", 0.3335, 0.2055, 0.7383], ["O", 0.0678, 0.0488, 0.7251], ["O", 0.8468, 0.7404, 0.9648], ["Sm", 0.3934, 0.3232, 0.6706], ["Sm", 0.497, 0.9863, 0.7363], ["O", 0.784, 0.5614, 0.9139], ["N", 0.6913, 0.0893, 0.7077], ["Sm", 0.6803, 0.9733, 0.6657], ["O", 0.5007, 0.5399, 0.6477], ["Sm", 0.3387, 0.6661, 0.793], ["O", 0.7999, 0.257, 0.8128], ["O", 0.0723, 0.0424, 0.8611], ["Nb", 0.1049, 0.229, 0.8814], ["Sm", 0.3358, 0.3702, 0.9341], ["O", 0.8594, 0.7485, 0.6932], ["O", 0.2915, 0.8175, 0.7676], ["O", 0.3492, 0.7347, 0.6457], ["O", 0.6773, 0.0274, 0.8544], ["Sm", 0.0461, 0.9715, 0.6797], ["O", 0.1075, 0.5123, 0.772], ["O", 0.5239, 0.6257, 0.7965], ["Sm", 0.2819, 0.6629, 0.9318], ["O", 0.799, 0.7632, 0.7541], ["N", 0.4323, 0.1434, 0.702], ["O", 0.5174, 0.424, 0.9011], ["N", 0.8672, 0.987, 0.8112], ["Sm", 0.6599, 0.2397, 0.6817], ["O", 0.771, 0.5366, 0.8121], ["Sm", 0.9687, 0.3346, 0.9353], ["O", 0.9387, 0.2092, 0.757], ["O", 0.2253, 0.0558, 0.7734], ["Sm", 0.8354, 0.0204, 0.7319], ["O", 0.1733, 0.5529, 0.8276], ["O", 0.1249, 0.5008, 0.6997], ["N", 0.1938, 0.4292, 0.8951], ["Sm", 0.979, 0.6744, 0.9392], ["O", 0.589, 0.5164, 0.7002], ["Nb", 0.6932, 0.6757, 0.6705], ["O", 0.0813, 0.2726, 0.8423], ["Sm", 0.6727, 0.0147, 0.8033], ["O", 0.6696, 0.8366, 0.9019], ["Sm", 0.7327, 0.5246, 0.8672], ["Sm", 0.7487, 0.5254, 0.735], ["Sm", 0.3196, 0.9657, 0.8035], ["O", 0.3073, 0.0001, 0.8517], ["O", 0.3441, 0.1948, 0.9595], ["O", 0.2303, 0.1888, 0.9046], ["Sm", 0.3134, 0.0019, 0.9341], ["O", 0.5315, 0.4983, 0.9613], ["O", 0.2777, 0.335, 0.7062], ["Nb", 0.1278, 0.543, 0.8694], ["O", 0.6182, 0.8898, 0.7586], ["N", 0.0515, 0.8291, 0.8088], ["Sm", 0.1663, 0.6682, 0.7331], ["O", 0.5341, 0.0788, 0.9612], ["O", 0.5325, 0.101, 0.7803], ["O", 0.0687, 0.5598, 0.9156], ["N", 0.7423, 0.8198, 0.6426], ["O", 0.5192, 0.037, 0.6461], ["Sm", 0.3207, 0.9309, 0.6716], ["Sm", 0.5678, 0.6742, 0.7417], ["O", 0.0311, 0.5012, 0.6447], ["Sm", 0.3537, 0.6132, 0.682], ["O", 0.6005, 0.7611, 0.6945], ["O", 0.2061, 0.7921, 0.9623], ["O", 0.8317, 0.75, 0.8564], ["Sm", 0.8244, 0.9464, 0.8665], ["O", 0.3679, 0.8074, 0.7037], ["Sm", 0.8055, 0.254, 0.8648], ["O", 0.9142, 0.0694, 0.6815], ["Nb", 0.4201, 0.4166, 0.7929], ["O", 0.1215, 0.8234, 0.7066], ["Sm", 0.7911, 0.7537, 0.8054], ["N", 0.9276, 0.1541, 0.8969], ["O", 0.2679, 0.1127, 0.6479], ["Sm", 0.632, 0.3262, 0.9333], ["N", 0.9491, 0.5146, 0.8607], ["Sm", 0.9744, 0.6212, 0.6738], ["O", 0.8243, 0.4399, 0.7017], ["O", 0.9591, 0.6296, 0.7557], ["Sm", 0.6737, 0.6812, 0.9324], ["Sm", 0.4535, 0.9319, 0.8704], ["O", 0.431, 0.875, 0.918], ["O", 0.7609, 0.2562, 0.9122], ["Sm", 0.0044, 0.3069, 0.6704], ["Sm", 0.018, 0.3221, 0.8002], ["O", 0.6227, 0.8206, 0.9612], ["O", 0.343, 0.5971, 0.7417], ["N", 0.2175, 0.4759, 0.9645], ["N", 0.2303, 0.3244, 0.7815], ["Sm", 0.0797, 0.8376, 0.8645], ["O", 0.2379, 0.7335, 0.8745], ["N", 0.8417, 0.4167, 0.9666], ["O", 0.6297, 0.2941, 0.8546], ["N", 0.414, 0.2968, 0.8224], ["Sm", 0.6244, 0.3077, 0.8047], ["Sm", 0.6673, 0.006, 0.9321], ["O", 0.8579, 0.138, 0.9623], ["O", 0.1023, 0.8625, 0.912], ["O", 0.781, 0.5823, 0.6454], ["O", 0.445, 0.8605, 0.8209], ["Sm", 0.1479, 0.3687, 0.7386], ["Sm", 0.9951, 0.6026, 0.8043], ["N", 0.8, 0.2116, 0.6455], ["O", 0.1982, 0.3416, 0.6473], ["N", 0.5331, 0.3984, 0.7631]]}, "definitions": "The barrier for holes is the channel's valence edge less the insulator's, and that for electrons is the insulator's conduction edge less the channel's. By our own rule, the glass's valence edge passes over one filled level for every 20 anions, which in oxides usually puts it 0.2 to 0.7 eV under the highest, and with nitrogen can put it further. Its conduction edge passes over up to as many empty levels that are spread over fewer than ten atoms.", "run_times": ["r²SCAN and HSE06 on the channel's crystal in our DFT code (4 atoms): 11 s on 16 vCPUs (Intel Xeon).", "melt, quench and vibrations of the glass with PET-MAD, 6 runs (98 atoms): 893 to 1,673 s each on 4 vCPUs (Intel Xeon).", "r²SCAN relaxation of the glass in our DFT code, 6 runs (98 atoms): 257 to 866 s each on 16 vCPUs (AMD EPYC, Intel Xeon).", "levels of the glass in our DFT code, once with HSE06 and twice with dielectric-dependent PBE0, 6 runs (98 atoms): 407 to 1,509 s each on 16 vCPUs (Intel Xeon).", "melt and quench of the insulator on the channel with PET-MAD, 10 runs (279 atoms): 781 to 1,547 s each on 16 vCPUs (AMD EPYC, Intel Xeon).", "r²SCAN relaxation of the stack in our DFT code, 10 runs (369 atoms): 558 to 919 s each on 16 vCPUs (AMD EPYC, Intel Xeon)."]}